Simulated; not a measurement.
{"formula": "Zr3Pd4P4", "space_group": "Immm", "property": "orbital make-up of the electronic states", "method": {"name": "r²SCAN, with Löwdin's projections of the states", "program": "our DFT code", "known_error": "In our tests on 61 crystals, our DFT code and VASP agreed within 0.05 eV on a centre and 1 point on a share nine times in ten, but another choice of orbitals often changes a share by 10 to 60% of itself, and typically moves a centre by 0.1 eV, or by 0.3 for an early metal's d and 0.7 for a metal's p."}, "notes": ["Our DFT code projects the states on free atoms' orbitals, made orthogonal by Löwdin's method, and our own script averages over energy, so counts and shares are approximate.", "A shell's centre is the mean energy of the middle 80% of its filled states, over all its element's atoms, and its marks are the means around their 10% and 90% points. Its count includes its share of the bonds, so a formally empty shell has one too.", "Energies are from the Fermi level, and states are counted down to −12 eV, or −17 for Zr 4d and P 3p. A shell may have gaps between its marks, so its centre is a mean and needn't be a level. Weight in a distant band can pull a mark far out, and the centre too.", "Densities of states are of both spins, and are converged to about 5%, except beside narrow peaks and in dips. Those at the Fermi level are averaged over about 0.1 eV, so beside a steep edge they take in its tail.", "The rest of the states lies in shells that aren't named, such as most elements' outer s, or in no orbital, as between the atoms. Most metals' empty p shells aren't projected on, so their neighbours' counts and shares take in part of that weight."], "values": {"filled_shells": {"Zr 4d": {"electrons_per_atom": 3.0, "centre_eV": -3.04, "lower_mark_eV": -8.0, "upper_mark_eV": -0.5}, "Pd 4d": {"electrons_per_atom": 9.1, "centre_eV": -4.09, "lower_mark_eV": -6.3, "upper_mark_eV": -1.8}, "P 3p": {"electrons_per_atom": 3.8, "centre_eV": -4.6, "lower_mark_eV": -6.9, "upper_mark_eV": -1.2}}, "states_at_the_fermi_level_per_eV_per_atom": 0.28, "mean_states_per_eV_per_atom_in_ranges_from_the_fermi_level": {"−1.5 to 0 eV": 0.51, "−0.3 to 0 eV": 0.27, "0 to 0.3 eV": 0.39, "0 to 1.5 eV": 0.47}, "shares_at_the_fermi_level_percent": {"Zr 4d": 60, "Pd 4d": 18, "P 3p": 13, "the rest": 9}, "states_at_the_fermi_level_per_eV_per_atom_of_its_element": {"Zr 4d": 0.62, "Pd 4d": 0.14, "P 3p": 0.1}}, "structure": {"cell": {"a": 3.642, "b": 7.477, "c": 12.93}, "sites": [["Zr", "2a", 0, 0, 0], ["Zr", "4j", 0.5, 0, 0.3826], ["Pd", "8l", 0, 0.3142, 0.3279], ["P", "4h", 0, 0.2101, 0.5], ["P", "4i", 0, 0, 0.2295]], "relaxed_in": "r²SCAN", "starting_structure": "a calculated one from the Alexandria database"}, "ground_state": {"method": "r²SCAN", "program": "our DFT code", "energy_above_hull_meV_per_atom": 83, "magnetic_order": "none"}, "notes_on_the_results": {"notes": ["Within 1.5 eV of the Fermi level the density of states, per eV and atom and averaged over about 0.1 eV, is highest (0.77) at −1.15 eV. Within 1.5 eV of the Fermi level it is lowest (0.27) at −0.05 eV."]}, "run_times": {"this_property": ["Our DFT code, r²SCAN single point with density of states (11 atoms, 10×10×10 k-mesh, 19×19×19 k-mesh for the density of states): 38 s on 16 vCPUs (AMD EPYC)."]}}